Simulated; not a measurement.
{"formula": "Hg3PF6", "space_group": "P-31m", "property": "orbital make-up of the electronic states", "method": {"name": "r²SCAN, with Löwdin's projections of the states", "program": "our DFT code", "known_error": "In our tests on 61 crystals, our DFT code and VASP agreed within 0.05 eV on a centre and 1 point on a share nine times in ten, but another choice of orbitals often changes a share by 10 to 60% of itself, and typically moves a centre by 0.1 eV, or by 0.3 for an early metal's d and 0.7 for a metal's p."}, "notes": ["Our DFT code projects the states on free atoms' orbitals, made orthogonal by Löwdin's method, and our own script averages over energy, so counts and shares are approximate.", "A shell's centre is the mean energy of the middle 80% of its filled states, over all its element's atoms, and its marks are the means around their 10% and 90% points. Its count includes its share of the bonds, so a formally empty shell has one too.", "What a shell has below the lowest energy that is counted, as in the 2s bands of N, O and F, is left out, so its count can be short.", "Energies are from the Fermi level, and states are counted down to −12 eV, or −17 for Hg 5d. A shell may have gaps between its marks, so its centre is a mean and needn't be a level. Weight in a distant band can pull a mark far out, and the centre too.", "Densities of states are of both spins, and are converged to about 5%, except beside narrow peaks and in dips. Those at the Fermi level are averaged over about 0.1 eV, so beside a steep edge they take in its tail.", "These states are calculated without spin–orbit coupling, which would split Hg 5d."], "caution": "Some of these results are doubtful; see the notes after them.", "structure": {"cell": {"a": 5.101, "c": 7.163}, "sites": [["Hg", "1a", 0, 0, 0], ["Hg", "2c", "1/3", "2/3", 0], ["P", "1b", 0, 0, 0.5], ["F", "6k", 0.2589, 0, 0.3691]], "relaxed_in": "r²SCAN", "starting_structure": "a calculated one, made by putting other elements into a structure from the Materials Project or the Crystallography Open Database and relaxing it with the learned potential PET-OMat"}, "values": {"filled_shells": {"Hg 5d": {"electrons_per_atom": 10.0, "centre_eV": -6.98, "lower_mark_eV": -8.3, "upper_mark_eV": -6.1}, "P 3p": {"electrons_per_atom": 0.8, "centre_eV": -8.55, "lower_mark_eV": -8.7, "upper_mark_eV": -7.6}, "F 2p": {"electrons_per_atom": 5.6, "centre_eV": -5.41, "lower_mark_eV": -8.7, "upper_mark_eV": -3.4}}, "states_at_the_fermi_level_per_eV_per_atom": 0.086, "mean_states_per_eV_per_atom_in_ranges_from_the_fermi_level": {"−1.5 to 0 eV": 0.077, "−0.3 to 0 eV": 0.081, "0 to 0.3 eV": 0.083, "0 to 1.5 eV": 0.081}, "shares_at_the_fermi_level_percent": {"Hg 5d": 4, "F 2p": 2, "the rest": 94}, "states_at_the_fermi_level_per_eV_per_atom_of_its_element": {"Hg 5d": 0.012, "P 3p": 0.002, "F 2p": 0.003}}, "ground_state": {"method": "r²SCAN", "program": "our DFT code", "energy_above_hull_meV_per_atom": 15, "magnetic_order": "none"}, "notes_on_the_results": {"notes": ["Within 1.5 eV of the Fermi level the density of states, per eV and atom and averaged over about 0.1 eV, is highest (0.10) at +0.95 eV. Within 1.5 eV of the Fermi level it is lowest (0.043) at the upper end of that range.", "The rest of the states lies in shells that aren't named, such as most elements' outer s, or in no orbital, as between the atoms. At the Fermi level it is so large that the named shells are a poor description. Most metals' empty p shells aren't projected on, so their neighbours' counts and shares take in part of that weight."]}, "run_times": {"this_property": ["Our DFT code, r²SCAN single point with density of states (10 atoms, 320 k-points, 2,025-point k-mesh for the density of states): 18 s on 16 vCPUs (Intel Xeon)."]}}